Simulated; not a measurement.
{"formula": "BaCa2Bi2O7", "space_group": "I4/mmm", "property": "electric field gradients and quadrupole couplings", "method": {"name": "r²SCAN", "program": "dft", "known_error": "In our tests on 74 crystals, 83 quadrupole couplings of various elements lay typically 10% from the measured ones, and within 25% four times in five, though small ones can be far off."}, "notes": ["The gradients are for atoms at rest. Vzz is the tensor's principal value of largest size. A coupling is the size of eQVzz/h, for the isotope's tabulated quadrupole moment Q (Stone, IAEA, INDC(NDS)-0833, 2021, and for Bi arXiv:2503.19488). A site's number counts its element's sites in the structure's order. The gradients are calculated with harder PAW data than usual, which can change the gradients at elements other than Bi by about a tenth.", "Spin–orbit coupling is left out, which can move the gradients at and beside Bi. In our tests it moved some heavy elements' by next to nothing, and Bi's in Bi₂Se₃ by over half."], "caution": "Some of these results are doubtful; see the notes after them.", "structure": {"cell": {"a": 4.508, "c": 18.85}, "sites": [["Ba", "2a", 0, 0, 0], ["Ca", "4d", 0, 0.5, 0.25], ["Bi", "4e", 0, 0, 0.3867], ["O", "2b", 0, 0, 0.5], ["O", "4e", 0, 0, 0.2686], ["O", "8g", 0, 0.5, 0.1162]], "relaxed_in": "r²SCAN", "starting_structure": "a calculated one from the Alexandria database"}, "values": {"sites": {"Ba": {"Vzz_1e21_V_per_m2": -3.85, "asymmetry": 0.0, "isotope": "137Ba", "quadrupole_coupling_size_MHz": 22.0, "highest_NQR_line_MHz": 11.0}, "Ca": {"Vzz_1e21_V_per_m2": 3.73, "asymmetry": 0.0, "isotope": "43Ca", "quadrupole_coupling_size_MHz": 3.68, "highest_NQR_line_MHz": 0.789}, "Bi": {"Vzz_1e21_V_per_m2": -11.6, "asymmetry": 0.0, "Vzz_axis": "along c (towards a neighbouring O)", "isotope": "209Bi", "quadrupole_coupling_size_MHz": 118, "highest_NQR_line_MHz": 19.7}, "O1": {"Vzz_1e21_V_per_m2": 10.8, "asymmetry": 0.0, "isotope": "17O", "quadrupole_coupling_size_MHz": 6.67, "highest_NQR_line_MHz": 2.0}, "O2": {"Vzz_1e21_V_per_m2": 5.87, "asymmetry": 0.0, "isotope": "17O", "quadrupole_coupling_size_MHz": 3.63, "highest_NQR_line_MHz": 1.09}, "O3": {"Vzz_1e21_V_per_m2": 12.9, "asymmetry": 0.14, "isotope": "17O", "quadrupole_coupling_size_MHz": 7.98, "highest_NQR_line_MHz": 2.39}}}, "ground_state": {"method": "r²SCAN", "program": "dft", "energy_above_hull_meV_per_atom": 102, "magnetic_order": "none"}, "notes_on_the_results": {"notes": ["By Löwdin's projections, Bi's p orbital along the axis of Vzz holds 0.56 electrons, and the two across it 0.56 each on average. These counts move charge from anions to cations, so they compare only between sites with like neighbours, and to about 0.03 electron. In our tests an imbalance of under 0.2 electron followed the gradient poorly.", "At Ba, Ca, O1, O2 and O3, a coarser mesh of k-points may change the gradient by up to a quarter, or by 0.04 × 10²¹ V/m² where it is small.", "The remaining notes are on the crystal's structure and ground state.", "The crystal's relaxation began in space group Imm2 with 12 atoms in the primitive cell, and ended within 0.03 Å of the higher symmetry of space group I4/mmm.", "By the formula's charges, its Bi has a partly filled s shell, so in the real crystal those ions may split into two valences and open a gap. In our tests BaBiO₃, SrBiO₃ and BiO₂ were metals with one Bi site, but had gaps in lower forms with two."]}, "run_times": {"this_property": ["r²SCAN single point with electric field gradients, 2 runs (12 atoms, 800 eV cutoff): 33 s (512 k-points) and 73 s (1,125 k-points) on 16 vCPUs (AMD EPYC).", "r²SCAN single point (12 atoms, 512 k-points): 18 s on 16 vCPUs (AMD EPYC).", "Together these used 33 vCPU-minutes."]}}